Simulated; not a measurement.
{"formula": "Am2Ti2O7", "space_group": "Cmc2_1", "property": "relaxed structure and formation energy", "method": {"name": "r²SCAN", "program": "dft", "known_error": "On compounds of Pa to Cm in our tests, with or without rVV10, it missed over 50 measured formation enthalpies by 0.07 to 0.08 eV per atom and 147 volumes by 2.2% on average."}, "notes": ["DFT took every step of the relaxation. No distortion of lower symmetry was looked for, except any that an order of spins or orbitals brings, so the crystal may be unstable against one.", "The values with spin–orbit coupling rest on a further run, with no atom moved and the spins started along c. All the others leave it out. With Pa to Cm we haven't tested the coupling's effect on the formation energy against measurement, and it can differ much between functionals and between programs.", "The hull is built from a list of measured and predicted phases of these elements, in the same method. Most of those were relaxed by a learned potential and then loosely by DFT, which in a few left the potential's cell as it was.", "In our tests the cohesive energies of 22 transition metals missed by 0.4 eV per atom on average, and a compound carries its elements' errors in proportion.", "In our tests the cohesive energies of Th to Cm missed by up to 1 eV per atom.", "The density takes Am's mass number as 243.", "A label such as Am1 counts that element's sites, in the structure's order.", "Nearly all the compounds of Am from which the hull is built are copies of like elements' compounds, so a missing competing phase is likelier than usual.", "A partly filled 5f shell has several states in r²SCAN, and a calculation can end in one that is up to 0.1 eV per atom above the lowest, with another gap and another ranking of the magnetic orders. In our tests against measurement, r²SCAN bound trivalent americium too weakly, by about 0.8 eV for each Am atom, and tetravalent by 0.4. So it can make americium divalent where it really isn't.", "The moments on americium are the spins alone, without the orbital moment. In trivalent americium, the usual kind, the orbital moment cancels the spin, so americium may really have no moment.", "Americium has no stable isotope, so this crystal is radioactive.", "Its two gaps alone don't show whether spin–orbit coupling has inverted the bands.", "With spin–orbit coupling a gap in r²SCAN is usually too narrow, unless the bands are inverted, so it needn't be nearer the real one than the gap without.", "r²SCAN can choose the wrong magnetic order, or give one to a crystal that really has none."], "caution": "Some of these results are doubtful; see the notes after them.", "values": {"formation_energy_eV_per_atom": -3.363, "energy_above_hull_meV_per_atom": 0, "cohesive_energy_eV_per_atom": 6.44, "band_gap_eV": 0.48, "gap_is_direct": false, "least_direct_gap_eV": 0.54, "density_g_per_cm3": 8.58, "volume_Å3_per_atom": 12.21, "magnetic_order": "ferromagnetic", "kind_of_order_is_decided_in_this_method": false, "net_moment_μB_per_formula_unit": 12.0, "formation_energy_with_spin_orbit_eV_per_atom": -3.384, "band_gap_with_spin_orbit_eV": 0.35, "dimensions_of_bonding": 3, "is_polar": true, "nearest_neighbours_Å": {"Ti–O": 1.77, "Am–O": 2.36}, "neighbours": {"Am1": "12 O at 2.37 to 3.09 Å", "Am2": "9 O (7 at 2.36 to 2.63 and 2 at 2.98 Å) [1 more O at 3.48 Å]", "Ti1 and Ti2": "6 O (5 at 1.77 to 1.97 and 1 at 2.22 to 2.23 Å) [TiO₆ octahedron, uneven bonds, angles 79 to 102°]", "O1": "2 Ti at 1.97 Å (159° apart) and 3 Am (1 at 2.54, 1 at 2.64 and 1 at 2.84 Å)", "O2": "2 Ti at 1.96 Å (161° apart) and 2 Am at 2.55 and 2.62 Å", "O3 and O4": "1 Ti at 1.81 to 1.90 Å and 3 Am at 2.36 to 2.63 Å", "O5": "2 Ti at 1.77 and 2.22 Å (152° apart) and 4 Am (2 at 2.98 and 2 at 3.09 Å)", "O6": "2 Ti at 1.96 and 1.97 Å (136° apart) and 2 Am at 2.37 Å", "O7": "2 Ti at 1.95 and 2.23 Å and 2 Am at 2.43 Å"}, "shortest_distances_of_other_pairs_Å": {"Am–Ti": 3.31, "Ti–Ti": 3.64, "Am–Am": 3.83}, "lowest_mixture_of_other_formulas": [{"formula": "Am2Ti4O11", "space_group": "C2/c", "share_of_atoms": 0.515, "formation_energy_eV_per_atom": -3.354, "structure_is_by_analogy": true}, {"formula": "Am2TiO5", "space_group": "Pnma", "share_of_atoms": 0.485, "formation_energy_eV_per_atom": -3.355, "structure_is_by_analogy": true}], "energy_above_that_mixture_meV_per_atom": -9}, "structure": {"cell": {"a": 3.869, "b": 25.35, "c": 5.476}, "sites": [["Am", "4a", 0, 0.0527, 0.0852], ["Am", "4a", 0, 0.2056, 0.5], ["Ti", "4a", 0, 0.338, 0.5459], ["Ti", "4a", 0, 0.4397, 0.0754], ["O", "4a", 0, 0.0472, 0.6028], ["O", "4a", 0, 0.1532, 0.0881], ["O", "4a", 0, 0.2794, 0.763], ["O", "4a", 0, 0.2972, 0.2746], ["O", "4a", 0, 0.381, 0.8994], ["O", "4a", 0, 0.4096, 0.4046], ["O", "4a", 0, 0.4853, 0.7882]], "relaxed_in": "r²SCAN", "before_relaxation": {"source": "a guess, made by putting other elements into another crystal's structure, with its cell estimated from like compounds, by learned potentials and a fit to DFT's volumes", "space_group": "Cmc2_1", "cell": {"a": 3.76, "b": 25.239, "c": 5.677}, "sites": [["Am", "4a", 0, 0.0461, 0], ["Am", "4a", 0, 0.2045, 0.438], ["Ti", "4a", 0, 0.3372, 0.495], ["Ti", "4a", 0, 0.4326, 0.03], ["O", "4a", 0, 0.0481, 0.5858], ["O", "4a", 0, 0.1483, 0.0625], ["O", "4a", 0, 0.278, 0.7001], ["O", "4a", 0, 0.2981, 0.2353], ["O", "4a", 0, 0.371, 0.8945], ["O", "4a", 0, 0.4107, 0.3642], ["O", "4a", 0, 0.4799, 0.7708]]}}, "notes_on_the_results": {"notes": ["Another state ties with parallel spins, which are shown by convention.", "The crystal's relaxation moved far from the starting structure.", "Through its 12 O, Am1 shares faces with 5 Am and 8 Ti, and corners with 8 Am. Through its 9 O, Am2 shares faces with 3 Am and 2 Ti, edges with 4 Am and 1 Ti, and corners with 2 Am and 4 Ti. Through its 6 O, Ti1 shares faces with 4 Am, an edge with 1 Am, and corners with 2 Am and 4 Ti (Ti–O–Ti 136 to 161°). Through its 6 O, Ti2 shares faces with 6 Am, and corners with 2 Am and 6 Ti (Ti–O–Ti 136 to 159°).", "The formation energy is relative to distorted double hcp Am (antiferromagnetic in r²SCAN, unlike the real metal), ω-Ti (lower in r²SCAN than its usual form) and O₂ molecules.", "Another structure of this formula, one built by analogy in space group Fd-3m, lies 4 meV per atom below the crystal, which counts as a tie, and has nearly the same volume.", "The magnetic order is undecided, since the lowest states are too close to rank with confidence.", "The gap depends on the order: in r²SCAN and on the same k-points, another state, with opposed spins and no net moment, has a gap that is 0.08 eV wider.", "The band gap is indirect, from the zone-boundary point k = (0, 1, 0) to a point near k = (0, 0, 0.38). Both edges of the gap belong to the majority spin. The least direct gap within one spin lies at the zone-boundary point k = (0, 1, 0). r²SCAN puts the filled 5f levels of americium too high and the empty ones too low, so the real gap may be much wider than r²SCAN's, as it was by 1.5 to 2 eV in our tests of three dioxides. Here k is in the reciprocal axes of the conventional cell."]}, "run_times": {"relaxation_and_ground_state": ["r²SCAN single point, 4 runs (22 atoms, spin-polarised): from 2.4 min (48 k-points) to 2.6 min (60 k-points, light settings) on 4 vCPUs (Intel Xeon), summing to 10 min.", "r²SCAN single point, 20 runs (spin-polarised): from 11 s (22 atoms, 60 k-points, light settings) to 4.4 min (88 atoms, 30 k-points, light settings) on 16 vCPUs, summing to 27 min.", "r²SCAN relaxation (22 atoms, 80 k-points, spin-polarised, 15 steps): 8.1 min on 16 vCPUs (Intel Xeon).", "r²SCAN single point with band energies, 4 runs (22 atoms, spin-polarised): from 45 s (60 k-points, bands at 18 k-points) to 3.2 min (160 k-points, bands at 120 k-points) on 16 vCPUs (Intel Xeon), summing to 8.1 min.", "r²SCAN+SOC single point with band energies, 2 runs (22 atoms, 60 k-points): 6.4 min (bands at 18 k-points) and 28 min (with a search for the band edges over many further k-points) on 16 vCPUs (Intel Xeon).", "Together these used 21 vCPU-hours."]}}